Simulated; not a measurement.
{"material": "amorphous Zr₅₇Hf₁₆Y₁₆Ti₁₁ oxide", "family": "amorphous high-κ oxides", "design": {"base": "Zr", "second": "Hf", "second_percent": 16, "third": "Ti", "third_percent": 11, "fourth": "Y", "fourth_percent": 16, "nitrogen": 0}, "nominal_atomic_percent": {"Hf": 5.48, "O": 65.75, "Ti": 3.77, "Y": 5.48, "Zr": 19.52}, "method": "One cell of this glass, which learned potentials quenched from the melt and DFT then relaxed. One cell's values scatter about the glass's. Springs kept the hot anions from pairing. So fast a quench leaves more disorder than a real glass has, and the composition may really crystallise or unmix. VASP then calculated the cells in r²SCAN+rVV10 at one k-point, without spin. A cell counts as relaxed if no force is over 0.15 eV/Å. A learned potential proposes how the ions follow a strain or a field, and directions in which it slides are pinned. That can leave one cell's modulus a fifth too high. The moduli are Voigt's averages, an upper bound. Neighbours are counted within 1.32 times the cation's usual distance to its three nearest anions, and their means are over the cations. The mean bond length averages each kind of bond's median. The formation energy is from the elements' crystals and molecules, whose runs had their own cutoff and k-meshes, with no correction. The electrons' responses are plain r²SCAN's. The spectrum is of independent electrons on a finer mesh, with the empty bands raised by HSE06's shift. Tauc's line is fitted where α is 30,000 to 200,000 per cm, and no gap is given where it ends well below the cells' lowest transitions. The index is at 633 nm, from ε∞ in a finite field, with that spectrum's dispersion.", "check_against_measurements": {"summary": "Against measurements on dense films and bulk glasses of oxides and oxynitrides, this method's mean error, and its root-mean-square error in a change, were: density 1% low and 5% (45 cases); Young's modulus 18% low and 21% (29 cases); index 1% high and 3% (34 cases); dielectric constant κ 3% low and 37% (76 cases); Tauc gap 13% low and 23% (31 cases, and 1 with no value). Over amorphous materials of all sorts, they were 1% high and 2% for 50 bond lengths, and 1% high and 13% for 53 coordination numbers. No formation energy or thermal conductivity was compared.", "properties": {"density": {"bar": "met", "least_change_taken_as_resolved": "12%"}, "Young's modulus": {"bar": "missed, with an error in a change of 21% (23% among films), against a bar of 11% and 64% for predicting no change", "least_change_taken_as_resolved": "26%"}, "refractive index": {"bar": "missed, with an error in a change of 4.1% among films, against a bar of 3.5% and 19% for predicting no change", "least_change_taken_as_resolved": "7%"}, "dielectric constant κ": {"bar": "missed, with an error in a change of 37% (45% among films), against a bar of 15% and 90% for predicting no change", "least_change_taken_as_resolved": "57%"}, "Tauc gap": {"bar": "missed, with an error in a change of 23%, against a bar of 9% and 39% for predicting no change", "least_change_taken_as_resolved": "26%"}, "mean bond length": {"bar": "missed, with an error in a change of 2.7% among films, against a bar of 2% and 22% for predicting no change", "least_change_taken_as_resolved": "4%"}, "mean coordination number": {"bar": "missed, with an error in a change of 13% (15% among films), against a bar of 10% and 69% for predicting no change", "least_change_taken_as_resolved": "17%"}}}, "known_limit": "In the comparison with measurements, five of nine films with much La or Zr had a calculated κ of 1.6 to 1.8 times the measured one, though two of LaLuO₃ had a third too little. So a rise in κ that comes from adding either may not be real.", "atoms_in_the_cell": {"Hf": 5, "O": 67, "Ti": 4, "Y": 6, "Zr": 20}, "density_g_per_cm3": 5.424, "youngs_modulus_gpa": 106.876, "mean_coordination": 6.057, "mean_bond_length_angstrom": 2.12, "formation_energy_ev_per_atom": -3.653, "bulk_modulus_gpa": 113.844, "shear_modulus_gpa": 39.774, "failures": [], "structure_from_the_learned_potential": {"cubic_cell_side_angstrom": 11.162, "positions_angstrom": {"Hf": [[1.805, 1.717, 2.886], [6.533, 2.377, 0.61], [2.424, 9.7, 0.995], [8.952, 9.9, 1.027], [10.677, 7.265, 1.228]], "O": [[3.857, 5.093, 10.549], [5.825, 5.059, 4.849], [1.078, 6.023, 1.737], [7.948, 0.6, 4.959], [6.466, 7.966, 9.28], [8.34, 3.235, 1.314], [11.047, 2.566, 2.795], [0.112, 7.142, 6.391], [4.793, 7.527, 3.071], [2.165, 2.918, 4.548], [6.937, 1.209, 2.227], [4.7, 1.759, 0.964], [3.752, 5.347, 6.533], [2.052, 10.858, 10.553], [8.74, 2.93, 8.3], [6.13, 4.297, 0.382], [1.787, 2.441, 0.946], [3.267, 8.447, 6.09], [10.999, 9.293, 1.019], [4.988, 10.196, 9.46], [1.508, 0.484, 6.948], [3.604, 4.952, 2.406], [5.713, 7.299, 6.744], [5.374, 10.279, 4.245], [4.241, 1.603, 9.073], [6.85, 9.73, 1.656], [1.668, 2.014, 9.479], [4.169, 10.994, 7.048], [10.349, 5.046, 8.77], [6.111, 5.056, 8.459], [9.509, 10.654, 2.843], [7.613, 4.519, 6.496], [10.536, 2.79, 10.447], [7.352, 5.692, 2.659], [7.84, 5.597, 10.355], [2.638, 9.359, 8.463], [10.106, 8.978, 8.613], [7.908, 9.907, 10.299], [8.263, 3.185, 4.404], [2.199, 9.122, 2.992], [7.747, 8.439, 4.15], [10.674, 7.914, 3.267], [8.765, 9.192, 6.371], [1.168, 0.432, 4.332], [1.158, 0.097, 1.757], [8.733, 6.912, 7.926], [2.308, 6.153, 4.413], [9.733, 5.453, 1.079], [9.574, 0.648, 0.38], [5.905, 7.364, 0.593], [10.759, 0.424, 9.167], [1.439, 4.529, 10.313], [4.372, 10.074, 1.021], [6.917, 1.47, 10.043], [8.7, 7.903, 1.238], [10.161, 1.596, 6.055], [0.306, 7.13, 10.443], [8.324, 0.339, 7.894], [4.102, 7.243, 9.289], [11.056, 9.548, 5.236], [6.239, 1.924, 6.79], [9.083, 5.966, 4.809], [2.741, 7.776, 0.603], [6.41, 9.853, 7.266], [3.613, 0.817, 3.344], [1.673, 6.491, 8.274], [0.965, 3.489, 7.321]], "Ti": [[7.958, 4.996, 1.01], [5.601, 5.578, 6.695], [0.461, 3.611, 9.101], [7.707, 4.899, 4.542]], "Y": [[3.73, 4.424, 4.438], [0.218, 4.077, 1.174], [3.191, 10.456, 5.075], [3.382, 2.945, 10.669], [9.004, 1.644, 3.003], [10.46, 10.659, 7.1]], "Zr": [[2.94, 6.765, 2.544], [0.896, 2.101, 5.943], [8.985, 1.298, 9.572], [5.639, 6.013, 10.196], [4.523, 8.77, 7.92], [0.519, 0.98, 10.986], [8.054, 8.863, 8.347], [8.126, 2.263, 6.341], [9.773, 7.833, 5.081], [6.013, 9.225, 10.909], [5.841, 0.664, 8.242], [5.253, 0.114, 2.421], [6.652, 7.691, 2.563], [2.376, 6.472, 10.169], [0.229, 9.918, 3.286], [7.125, 10.031, 5.299], [2.206, 6.816, 6.292], [10.816, 7.068, 8.479], [2.724, 0.179, 8.6], [8.289, 4.968, 8.452]]}}, "structure_relaxed_by_dft": {"cubic_cell_side_angstrom": 11.139, "positions_angstrom": {"Hf": [[1.806, 1.709, 2.873], [6.512, 2.381, 0.621], [2.411, 9.671, 0.997], [8.93, 9.88, 1.019], [10.653, 7.248, 1.227]], "O": [[3.852, 5.081, 10.514], [5.829, 5.056, 4.845], [1.069, 6.004, 1.734], [7.93, 0.586, 4.949], [6.448, 7.95, 9.274], [8.327, 3.23, 1.302], [11.027, 2.569, 2.81], [0.104, 7.122, 6.382], [4.779, 7.505, 3.083], [2.181, 2.91, 4.524], [6.922, 1.209, 2.227], [4.681, 1.742, 0.96], [3.755, 5.362, 6.524], [2.061, 10.835, 10.535], [8.729, 2.929, 8.286], [6.111, 4.3, 0.387], [1.771, 2.431, 0.943], [3.274, 8.428, 6.079], [10.974, 9.277, 0.994], [4.952, 10.194, 9.444], [1.508, 0.494, 6.922], [3.608, 4.935, 2.398], [5.732, 7.32, 6.71], [5.356, 10.246, 4.241], [4.238, 1.616, 9.049], [6.839, 9.717, 1.651], [1.655, 2.004, 9.452], [4.17, 10.967, 7.033], [10.328, 5.036, 8.766], [6.103, 5.061, 8.423], [9.479, 10.61, 2.843], [7.635, 4.506, 6.474], [10.505, 2.769, 10.416], [7.347, 5.685, 2.661], [7.815, 5.594, 10.33], [2.605, 9.343, 8.428], [10.085, 8.961, 8.598], [7.89, 9.895, 10.273], [8.231, 3.163, 4.382], [2.186, 9.086, 2.984], [7.738, 8.403, 4.153], [10.648, 7.893, 3.25], [8.749, 9.179, 6.361], [1.145, 0.431, 4.319], [1.15, 0.089, 1.754], [8.711, 6.897, 7.906], [2.3, 6.138, 4.404], [9.71, 5.447, 1.05], [9.563, 0.656, 0.405], [5.885, 7.354, 0.602], [10.728, 0.407, 9.151], [1.429, 4.51, 10.302], [4.36, 10.034, 1.027], [6.908, 1.477, 10.035], [8.673, 7.886, 1.241], [10.136, 1.598, 6.047], [0.309, 7.12, 10.421], [8.292, 0.368, 7.87], [4.09, 7.246, 9.273], [11.054, 9.508, 5.237], [6.216, 1.939, 6.779], [9.127, 5.919, 4.777], [2.734, 7.755, 0.601], [6.403, 9.841, 7.272], [3.598, 0.805, 3.339], [1.67, 6.452, 8.253], [0.961, 3.491, 7.298]], "Ti": [[7.935, 4.992, 1.005], [5.593, 5.596, 6.672], [0.459, 3.603, 9.074], [7.719, 4.883, 4.541]], "Y": [[3.74, 4.415, 4.43], [0.196, 4.058, 1.172], [3.176, 10.436, 5.081], [3.368, 2.944, 10.641], [8.992, 1.63, 2.994], [10.444, 10.639, 7.082]], "Zr": [[2.929, 6.752, 2.541], [0.894, 2.105, 5.907], [8.969, 1.31, 9.563], [5.632, 6.011, 10.175], [4.511, 8.758, 7.894], [0.514, 0.96, 10.966], [8.039, 8.835, 8.332], [8.113, 2.246, 6.325], [9.745, 7.81, 5.065], [5.985, 9.215, 10.885], [5.842, 0.669, 8.229], [5.242, 0.106, 2.418], [6.639, 7.672, 2.561], [2.367, 6.452, 10.148], [0.226, 9.898, 3.285], [7.098, 10.0, 5.299], [2.188, 6.805, 6.28], [10.796, 7.053, 8.459], [2.722, 0.185, 8.585], [8.271, 4.953, 8.43]]}}, "run_times": ["melt and quench on the learned potential PET-MAD-S 1.6 (with VASP's single points, to correct its pressure), 6 runs (97 to 102 atoms): 4,661 to 7,322 s each on 4 vCPUs (AMD EPYC, Intel Xeon).", "r²SCAN+rVV10 relaxation in VASP, 6 runs (97 to 102 atoms): 343 to 780 s each on 16 vCPUs (AMD EPYC, Intel Xeon).", "r²SCAN response to a field in VASP, 4 runs (97 to 102 atoms): 1,155 to 2,263 s each on 16 vCPUs (AMD EPYC, Intel Xeon).", "r²SCAN+rVV10 force constants in VASP, 4 runs (97 to 102 atoms): 573 to 798 s each on 16 vCPUs (AMD EPYC, Intel Xeon).", "r²SCAN+rVV10 elastic constants in VASP, 6 runs (97 to 102 atoms): 1,138 to 1,783 s each on 16 vCPUs (AMD EPYC).", "HSE06 levels in VASP, 4 runs (97 to 102 atoms): 204 to 408 s each on 16 vCPUs (AMD EPYC, Intel Xeon).", "r²SCAN optical spectrum in VASP, 4 runs (97 to 102 atoms): 878 to 2,916 s each on 16 vCPUs (AMD EPYC, Intel Xeon)."]}